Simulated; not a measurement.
{"formula": "YScSb2", "space_group": "R-3m", "property": "Mössbauer parameters", "of": {"nucleus": "121Sb"}, "method": {"name": "r²SCAN+rVV10", "program": "dft", "known_error": "In our tests its isomer shifts missed 16 measured ones by 0.5 mm/s on average, and its quadrupole couplings missed 83 measured ones of various elements, three of them Sb's, by 10% in the median."}, "notes": ["The parameters are for atoms at rest. Velocities are for the γ ray of 37.13 keV. The coupling is eQVzz, for the ground level's tabulated quadrupole moment Q of −543 mb (Stone, IAEA, INDC(NDS)-0833, 2021).", "The isomer shift is against InSb, from the density at the nucleus by a straight line that is fitted to the measured shifts of 16 sites. In our tests that line put InSb itself at +0.47 mm/s, and not at zero. How well it ranks similar crystals hasn't been tested.", "Spin–orbit coupling is left out, which can move the gradients at and beside Sb. In our tests it moved some heavy elements' by next to nothing, and Bi's in Bi₂Se₃ by over half."], "caution": "Some of these results are doubtful; see the notes after them.", "values": {"sites": {"Sb": {"isomer_shift_mm_per_s": 1.37, "quadrupole_coupling_mm_per_s": -0.13, "Vzz_1e21_V_per_m2": 0.3, "asymmetry": 0, "Vzz_axis": "along c"}}}, "structure": {"cell": {"a": 4.261, "c": 20.841}, "sites": [["Y", "3a", 0, 0, 0], ["Sc", "3b", 0, 0, 0.5], ["Sb", "6c", 0, 0, 0.245]], "relaxed_in": "r²SCAN+rVV10", "starting_structure": "a calculated one from the Alexandria database"}, "ground_state": {"method": "r²SCAN+rVV10", "program": "dft", "energy_above_hull_meV_per_atom": 9, "magnetic_order": "none"}, "notes_on_the_results": {"notes": ["At Sb, a coarser mesh of k-points changes the quadrupole coupling by 0.01 mm/s.", "By Löwdin's projections, Sb's valence shell holds 1.57 s and 4.04 p electrons, of which the p orbital along the axis of Vzz holds 1.34 electrons, and the two across it 1.35 each on average. These counts move charge from anions to cations, so they compare only between sites with like neighbours, and to about 0.03 electron. In our tests an imbalance of under 0.2 electron followed the gradient poorly. In a few test crystals an s electron was worth about −19 mm/s of shift, and a p electron +1."]}, "run_times": {"this_property": ["r²SCAN+rVV10 single point with electric field gradients, 2 runs (4 atoms): 8 s (4,000 k-points) and 14 s (8,788 k-points) on 16 vCPUs (AMD EPYC).", "r²SCAN+rVV10 single point (4 atoms, 2,048 k-points): 26 s on 4 vCPUs (AMD EPYC).", "Together these used 7.6 vCPU-minutes."]}}